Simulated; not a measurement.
{"series": "on several surfaces: AcOH replaces a surface OH with OAc, releasing H₂O", "what_changes": "the surface", "about": "These values are gathered from the members' own records, and the series may have further members that aren't given here. A pair of members is compared in the methods that have both. The methods disagree on it if two put it in opposite orders, each by more than any stated margin, and it's otherwise too close to tell if one is within that margin. Signs are counted likewise. A percentage is null where the mean size is within the margin. Agreement between methods doesn't show that they're right.", "quantities": [{"quantity": "the barrier from the lowest earlier minimum on the surface to the saddle, in eV", "methods_and_checks": [{"for": ["amorphous InGaZnO₄ with 6.9 OH per nm²", "hydroxylated monoclinic HfO₂(-111), with 2.3 terminal OH and 2.3 bridging OH per nm²"], "about": "Plane-wave PAW DFT on slabs in VASP 6.6.1, with no zero-point terms. A learned potential proposed the structures, r²SCAN+rVV10 converged them, and any other method is a single point on those. This sort of step hasn't been checked against measurements. Where 17 of our saddles' energies from the gas were set against experiments, mostly for small molecules on silicon and metals, r²SCAN+rVV10 was off by 0.38 eV on average (70% of their mean size), and too low in 16. On the same structures the error was 0.30 eV (55%) in rev-vdW-DF2, 0.28 eV (51%) in RPBE. These checks, and any counts of repeated searches, are from calculations in our DFT code, another code. On our DFT code's structures for 81 cases, VASP's barriers and energies differed from that code's by a mean 0.016 eV in r²SCAN+rVV10 (1.4% of their mean size), by 0.009 eV or less in HSE06-D3(BJ) and RPBE (under 1%), and by 0.031 eV in rev-vdW-DF2 (3%). In the 38 quickest of 64 cases that were repeated whole, r²SCAN+rVV10's values differed by a median 0.013 eV (1%). But three of those searches ended with another path or site, and had values up to fourfold, or 1.5 eV, apart. RPBE has no dispersion term, so can put a state that dispersion binds, as it does a large adsorbed molecule, far too high. The methods' agreement is therefore also counted without it."}, {"for": ["α-cristobalite SiO₂(101) with 4.9 single silanols per nm²"], "about": "Plane-wave PAW DFT on slabs in VASP 6.6.1, with no zero-point terms. A learned potential proposed the structures, r²SCAN+rVV10 converged them, and any other method is a single point on those. This sort of step hasn't been checked against measurements. Where 17 of our saddles' energies from the gas were set against experiments, mostly for small molecules on silicon and metals, r²SCAN+rVV10 was off by 0.38 eV on average (70% of their mean size), and too low in 16. On the same structures the error was 0.30 eV (55%) in rev-vdW-DF2, 0.28 eV (51%) in RPBE. These checks, and any counts of repeated searches, are from calculations in our DFT code, another code. On our DFT code's structures for 81 cases, VASP's barriers and energies differed from that code's by a mean 0.016 eV in r²SCAN+rVV10 (1.4% of their mean size), by 0.009 eV or less in HSE06-D3(BJ) and RPBE (under 1%), and by 0.031 eV in rev-vdW-DF2 (3%). In the 38 quickest of 64 cases that were repeated whole, r²SCAN+rVV10's values differed by a median 0.013 eV (1%). But three of those searches ended with another path or site, and had values up to fourfold, or 1.5 eV, apart. RPBE has no dispersion term, so can put a state that dispersion binds, as it does a large adsorbed molecule, far too high. The methods' agreement is therefore also counted without it. A value “on a cluster” is a hybrid's on the slab, corrected to the named method on a cluster that is cut from it, and so isn't independent of that hybrid's."}], "members": [{"member": "amorphous InGaZnO₄ with 6.9 OH per nm²", "note": "Its own record lists a doubt. It lies at whichever site of one amorphous patch its own search chose, so a difference from another member can be that of their sites.", "r²SCAN+rVV10": 0.02, "HSE06-D3(BJ)": 0.03, "rev-vdW-DF2": 0.01, "RPBE": 0.06}, {"member": "hydroxylated monoclinic HfO₂(-111), with 2.3 terminal OH and 2.3 bridging OH per nm²", "note": "Its own record lists a doubt. It counts from the gas bound at another site. Its saddle is very loose, or another motion's. DFT also found a path with no barrier, whose end or products lie higher.", "r²SCAN+rVV10": 0.36, "HSE06-D3(BJ)": 0.35, "rev-vdW-DF2": 0.39, "RPBE": 0.39}, {"member": "α-cristobalite SiO₂(101) with 4.9 single silanols per nm²", "r²SCAN+rVV10": 1.19, "CCSD(T) on a cluster": 1.25, "HSE06-D3(BJ)": 1.27, "rev-vdW-DF2": 1.24, "RPBE": 1.48, "ωB97M-V on a cluster": 1.19}], "agreement": {"margin": 0.03, "all methods but RPBE and CCSD(T) on a cluster and ωB97M-V on a cluster": {"on_each_member's_sign": {"agree": 2, "disagree": 0, "too_close_to_tell": 1}, "on_each_pair's_order": {"agree": 3, "disagree": 0}}, "all methods": {"on_each_member's_sign": {"agree": 2, "disagree": 0, "too_close_to_tell": 1}, "on_each_pair's_order": {"agree": 3, "disagree": 0}}, "HSE06-D3(BJ) against r²SCAN+rVV10": {"on_each_member's_sign": {"agree": 2, "disagree": 0, "too_close_to_tell": 1}, "on_each_pair's_order": {"agree": 3, "disagree": 0}, "mean_difference": 0.0267, "mean_absolute_difference_as_percent_of_the_mean_size": 6.4, "mean_absolute_difference_in_changes_between_members_as_percent_of_their_mean_size": 7.7}, "rev-vdW-DF2 against r²SCAN+rVV10": {"on_each_member's_sign": {"agree": 2, "disagree": 0, "too_close_to_tell": 1}, "on_each_pair's_order": {"agree": 3, "disagree": 0}, "mean_difference": 0.0233, "mean_absolute_difference_as_percent_of_the_mean_size": 5.7, "mean_absolute_difference_in_changes_between_members_as_percent_of_their_mean_size": 5.1}, "RPBE against r²SCAN+rVV10": {"on_each_member's_sign": {"agree": 2, "disagree": 0, "too_close_to_tell": 1}, "on_each_pair's_order": {"agree": 3, "disagree": 0}, "mean_difference": 0.12, "mean_absolute_difference_as_percent_of_the_mean_size": 22.9, "mean_absolute_difference_in_changes_between_members_as_percent_of_their_mean_size": 22.2}}}, {"quantity": "the largest rise on the whole way from the reactants to the products, any desorption included, in eV", "methods_and_checks": [{"for": ["amorphous InGaZnO₄ with 6.9 OH per nm²", "hydroxylated monoclinic HfO₂(-111), with 2.3 terminal OH and 2.3 bridging OH per nm²"], "about": "Plane-wave PAW DFT on slabs in VASP 6.6.1, with no zero-point terms. A learned potential proposed the structures, r²SCAN+rVV10 converged them, and any other method is a single point on those. This sort of step hasn't been checked against measurements. Where 17 of our saddles' energies from the gas were set against experiments, mostly for small molecules on silicon and metals, r²SCAN+rVV10 was off by 0.38 eV on average (70% of their mean size), and too low in 16. On the same structures the error was 0.30 eV (55%) in rev-vdW-DF2, 0.28 eV (51%) in RPBE. These checks, and any counts of repeated searches, are from calculations in our DFT code, another code. On our DFT code's structures for 81 cases, VASP's barriers and energies differed from that code's by a mean 0.016 eV in r²SCAN+rVV10 (1.4% of their mean size), by 0.009 eV or less in HSE06-D3(BJ) and RPBE (under 1%), and by 0.031 eV in rev-vdW-DF2 (3%). In the 38 quickest of 64 cases that were repeated whole, r²SCAN+rVV10's values differed by a median 0.013 eV (1%). But three of those searches ended with another path or site, and had values up to fourfold, or 1.5 eV, apart. RPBE has no dispersion term, so can put a state that dispersion binds, as it does a large adsorbed molecule, far too high. The methods' agreement is therefore also counted without it."}, {"for": ["α-cristobalite SiO₂(101) with 4.9 single silanols per nm²"], "about": "Plane-wave PAW DFT on slabs in VASP 6.6.1, with no zero-point terms. A learned potential proposed the structures, r²SCAN+rVV10 converged them, and any other method is a single point on those. This sort of step hasn't been checked against measurements. Where 17 of our saddles' energies from the gas were set against experiments, mostly for small molecules on silicon and metals, r²SCAN+rVV10 was off by 0.38 eV on average (70% of their mean size), and too low in 16. On the same structures the error was 0.30 eV (55%) in rev-vdW-DF2, 0.28 eV (51%) in RPBE. These checks, and any counts of repeated searches, are from calculations in our DFT code, another code. On our DFT code's structures for 81 cases, VASP's barriers and energies differed from that code's by a mean 0.016 eV in r²SCAN+rVV10 (1.4% of their mean size), by 0.009 eV or less in HSE06-D3(BJ) and RPBE (under 1%), and by 0.031 eV in rev-vdW-DF2 (3%). In the 38 quickest of 64 cases that were repeated whole, r²SCAN+rVV10's values differed by a median 0.013 eV (1%). But three of those searches ended with another path or site, and had values up to fourfold, or 1.5 eV, apart. RPBE has no dispersion term, so can put a state that dispersion binds, as it does a large adsorbed molecule, far too high. The methods' agreement is therefore also counted without it. A value “on a cluster” is a hybrid's on the slab, corrected to the named method on a cluster that is cut from it, and so isn't independent of that hybrid's."}], "members": [{"member": "amorphous InGaZnO₄ with 6.9 OH per nm²", "note": "Its own record lists a doubt. It lies at whichever site of one amorphous patch its own search chose, so a difference from another member can be that of their sites.", "r²SCAN+rVV10": 0.85, "HSE06-D3(BJ)": 0.69, "rev-vdW-DF2": 0.66, "RPBE": 0.06}, {"member": "hydroxylated monoclinic HfO₂(-111), with 2.3 terminal OH and 2.3 bridging OH per nm²", "note": "Its own record lists a doubt. It counts from the gas bound at another site. DFT also found a path with no barrier, whose end or products lie higher.", "r²SCAN+rVV10": 0.6, "HSE06-D3(BJ)": 0.54, "rev-vdW-DF2": 0.54, "RPBE": 0.45}, {"member": "α-cristobalite SiO₂(101) with 4.9 single silanols per nm²", "r²SCAN+rVV10": 1.19, "CCSD(T) on a cluster": 1.25, "HSE06-D3(BJ)": 1.27, "rev-vdW-DF2": 1.24, "RPBE": 1.48, "ωB97M-V on a cluster": 1.19}], "agreement": {"margin": 0.03, "all methods but RPBE and CCSD(T) on a cluster and ωB97M-V on a cluster": {"on_each_member's_sign": {"agree": 3, "disagree": 0}, "on_each_pair's_order": {"agree": 3, "disagree": 0}}, "all methods": {"on_each_member's_sign": {"agree": 3, "disagree": 0}, "on_each_pair's_order": {"agree": 2, "disagree": 1}}, "HSE06-D3(BJ) against r²SCAN+rVV10": {"on_each_member's_sign": {"agree": 3, "disagree": 0}, "on_each_pair's_order": {"agree": 3, "disagree": 0}, "mean_difference": -0.0467, "mean_absolute_difference_as_percent_of_the_mean_size": 11.4, "mean_absolute_difference_in_changes_between_members_as_percent_of_their_mean_size": 40.7}, "rev-vdW-DF2 against r²SCAN+rVV10": {"on_each_member's_sign": {"agree": 3, "disagree": 0}, "on_each_pair's_order": {"agree": 3, "disagree": 0}, "mean_difference": -0.0667, "mean_absolute_difference_as_percent_of_the_mean_size": 11.4, "mean_absolute_difference_in_changes_between_members_as_percent_of_their_mean_size": 40.7}, "RPBE against r²SCAN+rVV10": {"on_each_member's_sign": {"agree": 3, "disagree": 0}, "on_each_pair's_order": {"agree": 2, "disagree": 1}, "mean_difference": -0.217, "mean_absolute_difference_as_percent_of_the_mean_size": 46.6, "mean_absolute_difference_in_changes_between_members_as_percent_of_their_mean_size": 183.1}}}, {"quantity": "the saddle's energy from the gas, in eV", "methods_and_checks": [{"for": ["amorphous InGaZnO₄ with 6.9 OH per nm²", "hydroxylated monoclinic HfO₂(-111), with 2.3 terminal OH and 2.3 bridging OH per nm²"], "about": "Plane-wave PAW DFT on slabs in VASP 6.6.1, with no zero-point terms. A learned potential proposed the structures, r²SCAN+rVV10 converged them, and any other method is a single point on those. This sort of step hasn't been checked against measurements. Where 17 of our saddles' energies from the gas were set against experiments, mostly for small molecules on silicon and metals, r²SCAN+rVV10 was off by 0.38 eV on average (70% of their mean size), and too low in 16. On the same structures the error was 0.30 eV (55%) in rev-vdW-DF2, 0.28 eV (51%) in RPBE. These checks, and any counts of repeated searches, are from calculations in our DFT code, another code. On our DFT code's structures for 81 cases, VASP's barriers and energies differed from that code's by a mean 0.016 eV in r²SCAN+rVV10 (1.4% of their mean size), by 0.009 eV or less in HSE06-D3(BJ) and RPBE (under 1%), and by 0.031 eV in rev-vdW-DF2 (3%). In the 38 quickest of 64 cases that were repeated whole, r²SCAN+rVV10's values differed by a median 0.013 eV (1%). But three of those searches ended with another path or site, and had values up to fourfold, or 1.5 eV, apart. RPBE has no dispersion term, so can put a state that dispersion binds, as it does a large adsorbed molecule, far too high. The methods' agreement is therefore also counted without it."}, {"for": ["α-cristobalite SiO₂(101) with 4.9 single silanols per nm²"], "about": "Plane-wave PAW DFT on slabs in VASP 6.6.1, with no zero-point terms. A learned potential proposed the structures, r²SCAN+rVV10 converged them, and any other method is a single point on those. This sort of step hasn't been checked against measurements. Where 17 of our saddles' energies from the gas were set against experiments, mostly for small molecules on silicon and metals, r²SCAN+rVV10 was off by 0.38 eV on average (70% of their mean size), and too low in 16. On the same structures the error was 0.30 eV (55%) in rev-vdW-DF2, 0.28 eV (51%) in RPBE. These checks, and any counts of repeated searches, are from calculations in our DFT code, another code. On our DFT code's structures for 81 cases, VASP's barriers and energies differed from that code's by a mean 0.016 eV in r²SCAN+rVV10 (1.4% of their mean size), by 0.009 eV or less in HSE06-D3(BJ) and RPBE (under 1%), and by 0.031 eV in rev-vdW-DF2 (3%). In the 38 quickest of 64 cases that were repeated whole, r²SCAN+rVV10's values differed by a median 0.013 eV (1%). But three of those searches ended with another path or site, and had values up to fourfold, or 1.5 eV, apart. RPBE has no dispersion term, so can put a state that dispersion binds, as it does a large adsorbed molecule, far too high. The methods' agreement is therefore also counted without it. A value “on a cluster” is a hybrid's on the slab, corrected to the named method on a cluster that is cut from it, and so isn't independent of that hybrid's."}], "members": [{"member": "amorphous InGaZnO₄ with 6.9 OH per nm²", "note": "Its own record lists a doubt. It lies at whichever site of one amorphous patch its own search chose, so a difference from another member can be that of their sites.", "r²SCAN+rVV10": -1.4, "HSE06-D3(BJ)": -1.2, "rev-vdW-DF2": -1.16, "RPBE": -0.03}, {"member": "hydroxylated monoclinic HfO₂(-111), with 2.3 terminal OH and 2.3 bridging OH per nm²", "note": "Its own record lists a doubt. Its saddle is very loose, or another motion's. DFT also found a path with no barrier, whose end or products lie higher.", "r²SCAN+rVV10": -1.36, "HSE06-D3(BJ)": -1.29, "rev-vdW-DF2": -1.11, "RPBE": -0.25}, {"member": "α-cristobalite SiO₂(101) with 4.9 single silanols per nm²", "r²SCAN+rVV10": 0.21, "CCSD(T) on a cluster": 0.31, "HSE06-D3(BJ)": 0.32, "rev-vdW-DF2": 0.33, "RPBE": 1.18, "ωB97M-V on a cluster": 0.25}], "agreement": {"margin": 0.03, "all methods but RPBE and CCSD(T) on a cluster and ωB97M-V on a cluster": {"on_each_member's_sign": {"agree": 3, "disagree": 0}, "on_each_pair's_order": {"agree": 2, "disagree": 1}}, "all methods": {"on_each_member's_sign": {"agree": 2, "disagree": 0, "too_close_to_tell": 1}, "on_each_pair's_order": {"agree": 2, "disagree": 1}}, "HSE06-D3(BJ) against r²SCAN+rVV10": {"on_each_member's_sign": {"agree": 3, "disagree": 0}, "on_each_pair's_order": {"agree": 2, "disagree": 1}, "mean_difference": 0.127, "mean_absolute_difference_as_percent_of_the_mean_size": 12.8, "mean_absolute_difference_in_changes_between_members_as_percent_of_their_mean_size": 8.1}, "rev-vdW-DF2 against r²SCAN+rVV10": {"on_each_member's_sign": {"agree": 3, "disagree": 0}, "on_each_pair's_order": {"agree": 3, "disagree": 0}, "mean_difference": 0.203, "mean_absolute_difference_as_percent_of_the_mean_size": 20.5, "mean_absolute_difference_in_changes_between_members_as_percent_of_their_mean_size": 8.1}, "RPBE against r²SCAN+rVV10": {"on_each_member's_sign": {"agree": 2, "disagree": 0, "too_close_to_tell": 1}, "on_each_pair's_order": {"agree": 2, "disagree": 1}, "mean_difference": 1.15, "mean_absolute_difference_as_percent_of_the_mean_size": 116.2, "mean_absolute_difference_in_changes_between_members_as_percent_of_their_mean_size": 24.8}}}, {"quantity": "the adsorption energy, in eV", "methods_and_checks": [{"for": ["amorphous InGaZnO₄ with 6.9 OH per nm²", "hydroxylated monoclinic HfO₂(-111), with 2.3 terminal OH and 2.3 bridging OH per nm²"], "about": "Plane-wave PAW DFT on slabs in VASP 6.6.1, with no zero-point terms. A learned potential proposed the structures, r²SCAN+rVV10 converged them, and any other method is a single point on those. This sort of step hasn't been checked against measurements. Where 17 of our saddles' energies from the gas were set against experiments, mostly for small molecules on silicon and metals, r²SCAN+rVV10 was off by 0.38 eV on average (70% of their mean size), and too low in 16. On the same structures the error was 0.30 eV (55%) in rev-vdW-DF2, 0.28 eV (51%) in RPBE. These checks, and any counts of repeated searches, are from calculations in our DFT code, another code. On our DFT code's structures for 81 cases, VASP's barriers and energies differed from that code's by a mean 0.016 eV in r²SCAN+rVV10 (1.4% of their mean size), by 0.009 eV or less in HSE06-D3(BJ) and RPBE (under 1%), and by 0.031 eV in rev-vdW-DF2 (3%). In the 38 quickest of 64 cases that were repeated whole, r²SCAN+rVV10's values differed by a median 0.013 eV (1%). But three of those searches ended with another path or site, and had values up to fourfold, or 1.5 eV, apart. RPBE has no dispersion term, so can put a state that dispersion binds, as it does a large adsorbed molecule, far too high. The methods' agreement is therefore also counted without it."}, {"for": ["α-cristobalite SiO₂(101) with 4.9 single silanols per nm²"], "about": "Plane-wave PAW DFT on slabs in VASP 6.6.1, with no zero-point terms. A learned potential proposed the structures, r²SCAN+rVV10 converged them, and any other method is a single point on those. This sort of step hasn't been checked against measurements. Where 17 of our saddles' energies from the gas were set against experiments, mostly for small molecules on silicon and metals, r²SCAN+rVV10 was off by 0.38 eV on average (70% of their mean size), and too low in 16. On the same structures the error was 0.30 eV (55%) in rev-vdW-DF2, 0.28 eV (51%) in RPBE. These checks, and any counts of repeated searches, are from calculations in our DFT code, another code. On our DFT code's structures for 81 cases, VASP's barriers and energies differed from that code's by a mean 0.016 eV in r²SCAN+rVV10 (1.4% of their mean size), by 0.009 eV or less in HSE06-D3(BJ) and RPBE (under 1%), and by 0.031 eV in rev-vdW-DF2 (3%). In the 38 quickest of 64 cases that were repeated whole, r²SCAN+rVV10's values differed by a median 0.013 eV (1%). But three of those searches ended with another path or site, and had values up to fourfold, or 1.5 eV, apart. RPBE has no dispersion term, so can put a state that dispersion binds, as it does a large adsorbed molecule, far too high. The methods' agreement is therefore also counted without it. A value “on a cluster” is a hybrid's on the slab, corrected to the named method on a cluster that is cut from it, and so isn't independent of that hybrid's."}], "members": [{"member": "amorphous InGaZnO₄ with 6.9 OH per nm²", "note": "Its own record lists a doubt. It lies at whichever site of one amorphous patch its own search chose, so a difference from another member can be that of their sites.", "r²SCAN+rVV10": -1.42, "HSE06-D3(BJ)": -1.23, "rev-vdW-DF2": -1.18, "RPBE": -0.09}, {"member": "hydroxylated monoclinic HfO₂(-111), with 2.3 terminal OH and 2.3 bridging OH per nm²", "note": "Its own record lists a doubt.", "r²SCAN+rVV10": -1.71, "HSE06-D3(BJ)": -1.64, "rev-vdW-DF2": -1.5, "RPBE": -0.64}, {"member": "α-cristobalite SiO₂(101) with 4.9 single silanols per nm²", "r²SCAN+rVV10": -0.98, "CCSD(T) on a cluster": -0.94, "HSE06-D3(BJ)": -0.95, "rev-vdW-DF2": -0.91, "RPBE": -0.3, "ωB97M-V on a cluster": -0.94}], "agreement": {"margin": 0.03, "all methods but RPBE and CCSD(T) on a cluster and ωB97M-V on a cluster": {"on_each_member's_sign": {"agree": 3, "disagree": 0}, "on_each_pair's_order": {"agree": 3, "disagree": 0}}, "all methods": {"on_each_member's_sign": {"agree": 3, "disagree": 0}, "on_each_pair's_order": {"agree": 2, "disagree": 1}}, "HSE06-D3(BJ) against r²SCAN+rVV10": {"on_each_member's_sign": {"agree": 3, "disagree": 0}, "on_each_pair's_order": {"agree": 3, "disagree": 0}, "mean_difference": 0.0967, "mean_absolute_difference_as_percent_of_the_mean_size": 7.1, "mean_absolute_difference_in_changes_between_members_as_percent_of_their_mean_size": 21.9}, "rev-vdW-DF2 against r²SCAN+rVV10": {"on_each_member's_sign": {"agree": 3, "disagree": 0}, "on_each_pair's_order": {"agree": 3, "disagree": 0}, "mean_difference": 0.173, "mean_absolute_difference_as_percent_of_the_mean_size": 12.7, "mean_absolute_difference_in_changes_between_members_as_percent_of_their_mean_size": 23.3}, "RPBE against r²SCAN+rVV10": {"on_each_member's_sign": {"agree": 3, "disagree": 0}, "on_each_pair's_order": {"agree": 2, "disagree": 1}, "mean_difference": 1.03, "mean_absolute_difference_as_percent_of_the_mean_size": 74.9, "mean_absolute_difference_in_changes_between_members_as_percent_of_their_mean_size": 89.0}}}, {"quantity": "the reaction energy, in eV", "methods_and_checks": [{"for": ["amorphous InGaZnO₄ with 6.9 OH per nm²", "hydroxylated monoclinic HfO₂(-111), with 2.3 terminal OH and 2.3 bridging OH per nm²"], "about": "Plane-wave PAW DFT on slabs in VASP 6.6.1, with no zero-point terms. A learned potential proposed the structures, r²SCAN+rVV10 converged them, and any other method is a single point on those. This sort of step hasn't been checked against measurements. Where 17 of our saddles' energies from the gas were set against experiments, mostly for small molecules on silicon and metals, r²SCAN+rVV10 was off by 0.38 eV on average (70% of their mean size), and too low in 16. On the same structures the error was 0.30 eV (55%) in rev-vdW-DF2, 0.28 eV (51%) in RPBE. These checks, and any counts of repeated searches, are from calculations in our DFT code, another code. On our DFT code's structures for 81 cases, VASP's barriers and energies differed from that code's by a mean 0.016 eV in r²SCAN+rVV10 (1.4% of their mean size), by 0.009 eV or less in HSE06-D3(BJ) and RPBE (under 1%), and by 0.031 eV in rev-vdW-DF2 (3%). In the 38 quickest of 64 cases that were repeated whole, r²SCAN+rVV10's values differed by a median 0.013 eV (1%). But three of those searches ended with another path or site, and had values up to fourfold, or 1.5 eV, apart. RPBE has no dispersion term, so can put a state that dispersion binds, as it does a large adsorbed molecule, far too high. The methods' agreement is therefore also counted without it."}, {"for": ["α-cristobalite SiO₂(101) with 4.9 single silanols per nm²"], "about": "Plane-wave PAW DFT on slabs in VASP 6.6.1, with no zero-point terms. A learned potential proposed the structures, r²SCAN+rVV10 converged them, and any other method is a single point on those. This sort of step hasn't been checked against measurements. Where 17 of our saddles' energies from the gas were set against experiments, mostly for small molecules on silicon and metals, r²SCAN+rVV10 was off by 0.38 eV on average (70% of their mean size), and too low in 16. On the same structures the error was 0.30 eV (55%) in rev-vdW-DF2, 0.28 eV (51%) in RPBE. These checks, and any counts of repeated searches, are from calculations in our DFT code, another code. On our DFT code's structures for 81 cases, VASP's barriers and energies differed from that code's by a mean 0.016 eV in r²SCAN+rVV10 (1.4% of their mean size), by 0.009 eV or less in HSE06-D3(BJ) and RPBE (under 1%), and by 0.031 eV in rev-vdW-DF2 (3%). In the 38 quickest of 64 cases that were repeated whole, r²SCAN+rVV10's values differed by a median 0.013 eV (1%). But three of those searches ended with another path or site, and had values up to fourfold, or 1.5 eV, apart. RPBE has no dispersion term, so can put a state that dispersion binds, as it does a large adsorbed molecule, far too high. The methods' agreement is therefore also counted without it. A value “on a cluster” is a hybrid's on the slab, corrected to the named method on a cluster that is cut from it, and so isn't independent of that hybrid's."}], "members": [{"member": "amorphous InGaZnO₄ with 6.9 OH per nm²", "note": "Its own record lists a doubt. In RPBE another of its products lies lower. It lies at whichever site of one amorphous patch its own search chose, so a difference from another member can be that of their sites.", "r²SCAN+rVV10": -0.64, "HSE06-D3(BJ)": -0.56, "rev-vdW-DF2": -0.54, "RPBE": -0.13}, {"member": "hydroxylated monoclinic HfO₂(-111), with 2.3 terminal OH and 2.3 bridging OH per nm²", "note": "Its own record lists a doubt.", "r²SCAN+rVV10": -1.11, "HSE06-D3(BJ)": -1.11, "rev-vdW-DF2": -0.96, "RPBE": -0.58}, {"member": "α-cristobalite SiO₂(101) with 4.9 single silanols per nm²", "r²SCAN+rVV10": -0.01, "CCSD(T) on a cluster": -0.08, "HSE06-D3(BJ)": -0.05, "rev-vdW-DF2": 0.02, "RPBE": 0.25, "ωB97M-V on a cluster": -0.05}], "agreement": {"margin": 0.03, "all methods but RPBE and CCSD(T) on a cluster and ωB97M-V on a cluster": {"on_each_member's_sign": {"agree": 2, "disagree": 0, "too_close_to_tell": 1}, "on_each_pair's_order": {"agree": 3, "disagree": 0}}, "all methods": {"on_each_member's_sign": {"agree": 2, "disagree": 1}, "on_each_pair's_order": {"agree": 3, "disagree": 0}}, "HSE06-D3(BJ) against r²SCAN+rVV10": {"on_each_member's_sign": {"agree": 2, "disagree": 0, "too_close_to_tell": 1}, "on_each_pair's_order": {"agree": 3, "disagree": 0}, "mean_difference": 0.0133, "mean_absolute_difference_as_percent_of_the_mean_size": 6.8, "mean_absolute_difference_in_changes_between_members_as_percent_of_their_mean_size": 10.9}, "rev-vdW-DF2 against r²SCAN+rVV10": {"on_each_member's_sign": {"agree": 2, "disagree": 0, "too_close_to_tell": 1}, "on_each_pair's_order": {"agree": 3, "disagree": 0}, "mean_difference": 0.0933, "mean_absolute_difference_as_percent_of_the_mean_size": 15.9, "mean_absolute_difference_in_changes_between_members_as_percent_of_their_mean_size": 10.9}, "RPBE against r²SCAN+rVV10": {"on_each_member's_sign": {"agree": 2, "disagree": 0, "too_close_to_tell": 1}, "on_each_pair's_order": {"agree": 3, "disagree": 0}, "mean_difference": 0.433, "mean_absolute_difference_as_percent_of_the_mean_size": 73.9, "mean_absolute_difference_in_changes_between_members_as_percent_of_their_mean_size": 24.5}}}]}